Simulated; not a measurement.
{"formula": "SrMg5In6", "space_group": "Cmmm", "property": "relaxed structure and formation energy", "method": {"name": "r²SCAN", "program": "dft", "known_error": "On alloys and other crystals with few anions or none in our tests, it missed measured formation enthalpies by 0.05 eV per atom and volumes by 1.5% on average. Its competing phases and elements may have used any of our builds. Put on one zero, their energies agreed within 0.13 meV per atom in nine of ten, but about one magnetic run in fifty ended in another state."}, "notes": ["A learned potential took the relaxation's first steps, and DFT finished it. No distortion of lower symmetry was looked for, except any that an order of spins or orbitals brings, so the crystal may be unstable against one.", "The hull is built from a list of measured and predicted phases of these elements, in the same method. Most of those were relaxed by a learned potential and then loosely by DFT, which in a few left the potential's cell as it was.", "The states at the Fermi level are averaged over about 0.1 eV.", "A label such as Mg1 counts that element's sites, in the structure's order.", "The formation energy is relative to fcc Sr (ferromagnetic in r²SCAN, unlike the real metal; the moments lower that metal by about 8 meV per Sr atom), hcp Mg and tetragonal In.", "Our list of phases has no other structure of this formula, so none was compared."], "values": {"formation_energy_eV_per_atom": -0.193, "energy_above_hull_meV_per_atom": 69, "cohesive_energy_eV_per_atom": 2.26, "band_gap_eV": 0.0, "states_at_fermi_level_per_eV_per_atom": 0.42, "unenhanced_sommerfeld_coefficient_mJ_per_K2_per_mol_of_atoms": 0.98, "density_g_per_cm3": 5.09, "volume_Å3_per_atom": 24.42, "magnetic_order": "none", "dimensions_of_bonding": 3, "is_polar": false, "nearest_neighbours_Å": {"Mg–In": 3.07, "Mg–Mg": 3.08, "Sr–In": 3.34}, "neighbours": {"Sr": "8 In (4 at 3.34 and 4 at 3.37 Å) and 4 Mg at 3.45 Å [cuboctahedron]", "Mg1": "8 In (4 at 3.11 and 4 at 3.20 Å) and 4 Mg at 3.34 Å [cuboctahedron]", "Mg2": "2 Mg at 3.08 Å, 8 In (2 at 3.15, 4 at 3.31 and 2 at 3.48 Å) and 2 Sr at 3.45 Å [cuboctahedron]", "Mg3": "8 In (2 at 3.07 and 6 at 3.14 Å) and 4 Mg (2 at 3.28 and 2 at 3.34 Å) [cuboctahedron]", "In1": "6 Mg (2 at 3.11, 2 at 3.14 and 2 at 3.48 Å), 2 Sr at 3.34 Å and 4 In at 3.37 Å [cuboctahedron]", "In2": "7 Mg at 3.07 to 3.31 Å, 4 In (2 at 3.22 and 2 at 3.37 Å) and 1 Sr at 3.37 Å [cuboctahedron]"}, "lowest_mixture_of_other_formulas": [{"formula": "SrMgIn3", "space_group": "I-4m2", "share_of_atoms": 0.417, "formation_energy_eV_per_atom": -0.444, "structure_is_from": "the Materials Project"}, {"formula": "MgIn", "space_group": "P4/mmm", "share_of_atoms": 0.333, "formation_energy_eV_per_atom": -0.136, "structure_is_from": "the Materials Project"}, {"formula": "Mg2In", "space_group": "P-62m", "share_of_atoms": 0.25, "formation_energy_eV_per_atom": -0.13, "structure_is_from": "the Materials Project"}], "energy_above_that_mixture_meV_per_atom": 69}, "structure": {"cell": {"a": 4.686, "b": 14.117, "c": 8.861}, "sites": [["Sr", "2a", 0, 0, 0], ["Mg", "2d", 0, 0, 0.5], ["Mg", "4i", 0, 0.3207, 0], ["Mg", "4j", 0, 0.3314, 0.5], ["In", "4l", 0, 0.5, 0.2688], ["In", "8n", 0, 0.1717, 0.264]], "relaxed_in": "r²SCAN", "before_relaxation": {"source": "a calculated one from the Alexandria database", "space_group": "Cmmm", "cell": {"a": 4.767, "b": 14.125, "c": 8.91}, "sites": [["Sr", "2a", 0, 0, 0], ["Mg", "2d", 0, 0, 0.5], ["Mg", "4i", 0, 0.3216, 0], ["Mg", "4j", 0, 0.3318, 0.5], ["In", "4l", 0, 0.5, 0.2679], ["In", "8n", 0, 0.1718, 0.2623]]}}, "notes_on_the_results": {"notes": ["No moments survive from a start with parallel spins."]}, "run_times": {"relaxation_and_ground_state": ["The learned potential PET-MAD, first guess at the structure, which DFT may not use (12 atoms): 10 s on 4 vCPUs (Intel Xeon).", "r²SCAN single point, 3 runs (12 atoms): from 12 s (120 k-points, light settings) to 20 s (45 k-points, spin-polarised) on 4 vCPUs (AMD EPYC), summing to 51 s.", "r²SCAN single point (12 atoms, 324 k-points): 9 s on 16 vCPUs (AMD EPYC).", "r²SCAN relaxation, 2 runs (12 atoms, 5 steps): 10 s (144 k-points) and 20 s (324 k-points) on 16 vCPUs (AMD EPYC).", "r²SCAN single point with band energies (12 atoms, 144 k-points, bands at 166 k-points): 11 s on 16 vCPUs (AMD EPYC).", "Together these used 17 vCPU-minutes."]}}